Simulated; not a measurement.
{"formula": "Na2AgPaCl8", "space_group": "P2/m", "property": "effective masses", "method": {"name": "r²SCAN+rVV10 without spin–orbit coupling or phonons, as the bare bands' conductivity masses, averaged over each edge's carriers at 300 K", "program": "The DFT code and BoltzTraP2 26.3.1"}, "notes": ["A carrier's mass is the harmonic mean over directions.", "The distance to the next band is the least at one k-point, among the states within 0.1 eV of the edge.", "A density-of-states mass gives the effective density of states at 300 K, and can lie under the conductivity mass where a band isn't parabolic.", "Values are capped at 50 mₑ. A heavier mass is only rough, and the interpolation's noise can make it far too light.", "In reality an actinide's 5f bands are much changed by spin–orbit coupling and by correlation, which are left out, so the figures for any edge that is made of them are only a rough guide.", "Coordinates of k are in the reciprocal axes of the conventional cell.", "The remaining notes are on the crystal's structure and ground state.", "Few compounds of Pa have been made, so a missing competing phase is likelier than usual.", "Where empty 5f levels set the gap, that in r²SCAN+rVV10 can be far narrower than a hybrid functional's, and we haven't tested it against measurement.", "With spin–orbit coupling a gap in r²SCAN+rVV10 is usually too narrow, so it needn't be nearer the real one than the gap without."], "caution": "Some of these results are doubtful; see the notes after them.", "values": {"electron_mass_mₑ": "over 50", "electron_masses_by_direction_mₑ": {"at 4° from a": "over 50", "across that direction": "over 50"}, "electron_density_of_states_mass_mₑ": 28, "effective_density_of_conduction_states_at_300_K_per_cm3": 3.7e+21, "conduction_bottom_at": "zone-boundary point k = (0.5, 0, −0.5)", "distance_to_the_next_conduction_band_eV": 0.19, "hole_mass_mₑ": 2.2, "hole_masses_by_direction_mₑ": {"along [101]": 1.1, "along b": 2.1, "at 4° from [10−1]": "over 50"}, "hole_density_of_states_mass_mₑ": 3.9, "effective_density_of_valence_states_at_300_K_per_cm3": 1.9e+20, "valence_top_at": "zone-boundary point k = (0.5, 0.5, 0)", "distance_to_the_next_valence_band_eV": 0.54}, "structure": {"cell": {"a": 6.055, "b": 8.529, "c": 6.389, "beta": 94.02}, "sites": [["Na", "2i", 0, 0.2229, 0], ["Ag", "1g", 0.5, 0, 0.5], ["Pa", "1h", 0.5, 0.5, 0.5], ["Cl", "2m", 0.2429, 0, 0.193], ["Cl", "2n", 0.2394, 0.5, 0.1638], ["Cl", "4o", 0.2658, 0.288, 0.6563]], "relaxed_in": "r²SCAN+rVV10", "starting_structure": "a calculated one from the Alexandria database"}, "ground_state": {"method": "r²SCAN+rVV10", "program": "dft", "energy_above_hull_meV_per_atom": 60, "magnetic_order": "none"}, "notes_on_the_results": {"notes": ["Electrons, whose edge lies at the zone-boundary point k = (0.5, 0, −0.5): 200 mₑ at 4° from a and 1000 across that direction, with a harmonic mean of 430. Their density-of-states mass, with all bands and valleys, is 27.7 mₑ. At the edge's own wavevector, the next band lies 0.30 eV higher. Among the states within 0.1 eV of the edge, that vertical distance falls to about 0.19 eV.", "Holes, whose edge lies at the zone-boundary point k = (0.5, 0.5, 0): 1.13 mₑ along [101], 2.06 along b and 56 at 4° from [10−1], with a harmonic mean of 2.17. Their density-of-states mass, with all bands and valleys, is 3.89 mₑ. At the edge's own wavevector, the next band lies 0.84 eV lower. Among the states within 0.1 eV of the edge, that vertical distance falls to about 0.54 eV.", "With spin–orbit coupling the conduction bottom is at Γ, so the electrons' masses may differ from these.", "The gap of these bands, 0.76 eV, is well under HSE06's with spin–orbit coupling, 1.85, so their edges may be other states than the real ones, or have other shapes."], "on_the_method": {"known_error": "We have no test on bands as narrow as its electrons', whose masses depend strongly on the functional, and whose real carriers often hop as small polarons."}}, "run_times": {"this_property": ["r²SCAN+rVV10 single point with band energies, 5 runs (12 atoms, 72 k-points): from 18 s (bands at 58 k-points) to 33 s (bands at 320 k-points) on 16 vCPUs (Intel Xeon), summing to 1.9 min.", "BoltzTraP2, band interpolation and Boltzmann transport (12 atoms, 5 bands, 570 irreducible k-points): 5 s on 4 vCPUs (Intel Xeon).", "Together these used 32 vCPU-minutes."]}}